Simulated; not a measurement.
{"formula": "CuNbO3", "space_group": "Pnma", "property": "band gap", "method": {"name": "HSE06, without phonons or spin–orbit coupling, but for the values that name the coupling", "program": "dft", "known_error": "In our tests on nine compounds of Cu with an early transition metal, HSE06 was usually too wide, by 0.3 eV on average, and in two such oxides of Ag it was within 0.25."}, "notes": ["HSE06's band edges were sought on its k-mesh, at points where the ground state's bands lie at or near their edges, and where its own levels pointed to a narrower gap. So a place that symmetry doesn't fix is usually taken from those bands, and is only rough.", "Coordinates of k are in the reciprocal axes of the conventional cell.", "The remaining notes are on the crystal's structure and ground state.", "r²SCAN binds monovalent Cu in oxides too weakly against divalent Cu and the metal, by about 0.1 eV for each Cu atom in our test against measurement. So it makes Cu₂O unstable against CuO and Cu, though the real one is stable."], "caution": "The crystal's structure or ground state is in some doubt; see the notes after the results.", "structure": {"cell": {"a": 5.629, "b": 7.718, "c": 5.175}, "sites": [["Cu", "4c", 0.0742, 0.25, 0.4806], ["Nb", "4a", 0, 0, 0], ["O", "4c", 0.0211, 0.25, 0.1104], ["O", "8d", 0.2004, 0.0559, 0.6935]], "relaxed_in": "r²SCAN", "starting_structure": "a calculated one from the Open Quantum Materials Database"}, "values": {"band_gap_eV": 1.42, "gap_type": "indirect", "valence_top_at": "near k = (0.4, 0, 0)", "conduction_bottom_at": "zone-boundary point k = (0.5, 0, 0.5)", "least_direct_gap_eV": 1.47, "least_direct_gap_at": "zone-boundary point k = (0.5, 0, 0.5)", "band_gap_with_spin_orbit_eV": 1.4}, "measured": ["Measured on CuNbO3 (C2/m): band gap 2.0 eV (approximate value).", "Measured on CuNbO3 (phase not stated): band gap 2.0 eV (approximate).", "Measured on CuNbO3 (C2/m): smallest direct gap 2.09 eV (powder, diffuse reflectance)."], "ground_state": {"method": "r²SCAN", "program": "dft", "energy_above_hull_meV_per_atom": 97, "band_gap_eV": 0.52, "magnetic_order": "none"}, "notes_on_the_results": {"notes": ["The gap with spin–orbit coupling is HSE06's, less the 0.02 eV that the coupling takes from the gap in r²SCAN on this structure.", "The remaining notes are on the crystal's structure and ground state.", "Another structure of this formula, a measured one (COD 1530352) in space group C2/m, lies 65 meV per atom below the crystal."]}, "run_times": {"this_property": ["HSE06 single point with band energies (20 atoms, 90 k-points, bands at 11 k-points): 41 s on 16 vCPUs (AMD EPYC).", "r²SCAN+SOC single point with band energies (20 atoms, 72 k-points, with a search for the band edges over many further k-points): 16 s on 16 vCPUs (AMD EPYC).", "Together these used 15 vCPU-minutes.", "Of these, the runs added for a study of the band edges with spin–orbit coupling (methods run: r²SCAN+SOC) used 4.3 vCPU-minutes.", "A calculation may also rest on runs that weren't added for it."]}}